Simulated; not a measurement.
{"property": "formation energy and charge levels of a defect in a 2D semiconductor or insulator", "host": "monolayer MoTe₂ (2H)", "formula": "MoTe2", "defect": "an interstitial of Fe inside the layer", "symbol": "Fe_i", "series": ["Interstitials in monolayer MoTe₂, with what is put in changing", "Monolayers with Fe as an interstitial, with the host changing"], "method": "Plane-wave PAW DFT in our DFT code, on a free-standing monolayer that repeats only in its plane, with no symmetry and no vibrations. r²SCAN+rVV10 made 101 rough relaxations in a cell of 36 sites at one k-point, from different sites, remade bonds, random moves and net spins, and from the lowest neutral shapes among 120 relaxations in the learned potential PET-MAD and in another. r²SCAN+rVV10 relaxed the lowest few at each charge in the main cell of 108 sites at Γ, and HSE06, which has no dispersion here, relaxed the lowest few of those, and each charge's shape at the next. r²SCAN+rVV10 also tried HSE06's lowest. rev-vdW-DF2 relaxed only r²SCAN+rVV10's lowest, or failing that HSE06's. Each of these three functionals has its own lattice, which is held. Forces were brought under 0.025 eV/Å. The charges from −2 to +2 were tried. The screened hybrid is a single point on HSE06's structure. It is r²SCAN with a share of exact exchange that follows the sheet's calculated screening, from 5% at short range to 100% at long range. Spin–orbit coupling is only in the values that name it, which are single points with any moment along the normal. Each listed charge's lowest state in the main cell was tested by our DFT code's search for lower electronic states. A charged cell is corrected to a lone defect by our own form of the dielectric-slab correction (after Komsa and others, Phys. Rev. X 4, 031044), with r²SCAN+rVV10's static polarisabilities and the far atoms' potentials.", "lab_check_and_known_error": "This kind missed its lab check for levels, sites and ionisation energies, and passed it for the type of doping. The levels were measured by tunnelling in Mo and W dichalcogenides on substrates, while these sheets are free, and are themselves uncertain by 0.1 to 0.35 eV. With spin–orbit shifts added, HSE06's one-electron levels missed 21 measured depths by 0.30 eV on average (14% of the gap, against a mark of 10%), mostly by being shallower, and ordered 87% of clearly different pairs rightly. Its charge transition levels missed 12 by 0.29 eV (15%), the screened hybrid's by 0.27 (14%), and both ordered only 55% rightly. HSE06 had the measured type of doping in 24 of 26 cases, and the site, shape or spin in 10 of 14, some of them measured on thicker crystals, and two hosts' ionisation energies missed by 3% on average. Before doubtful measurements were set aside those were 25 of 29, 10 of 15 and, for three hosts, 6%. No formation energy was checked against a measurement. In r²SCAN+rVV10, and mostly in Mo and W dichalcogenides, a cell about twice as large moved formation energies and levels by 0.02 eV on average (under 1% of the mean energy or gap), though a shallow carrier's can move by 0.2. In that functional VASP repeated 49 formation energies to 0.02 eV on average (0.7% of their mean size), and 99 levels to under 0.01 eV (0.3% of the gap). In 59 cases from across this kind, a search with three times the starts found an HSE06 state that was over 0.1 eV lower (4% of a typical gap) at 10 of 195 charges, by up to 0.85 eV, though at none in a Mo or W dichalcogenide.", "definitions": "A defect counts as named while its guests stay near their sites and no other atom leaves its own by most of a bond. Other defects of the same atoms, such as swaps, weren't searched in full. Charge transition levels are thermodynamic, between the lowest shapes and spins found at each charge, and include the weakly screened energy of charging a sheet in vacuum. Of the band gaps, only the screened hybrid's and G₀W₀'s have that energy too, so a level just beyond another method's edge (a negative depth) can be inside a free sheet's gap. The screened hybrid's depths can be a few tenths of an eV too large, as its gap is mostly wider than G₀W₀'s and lacks spin–orbit coupling. A substrate or a dielectric would narrow the gap, and make donors and acceptors shallower. A carrier spreads over the cell if its mean weight on the outer half of the atoms is over 60% of that on all. A charge that is only such a carrier isn't counted, and a method that doesn't hold a charge has no value for its levels. A defect that is positive at mid-gap acts as a donor, and one that is negative as an acceptor, while a neutral one may still be a deep trap. There two charges are given where a level lies within 0.1 eV, and a neutral defect's spread carrier counts as given up. The screening length is 2π times the in-plane polarisability. One-electron levels are Kohn–Sham eigenvalues above that method's valence band, aligned by the far atoms with no charge correction. They're among the ten bands on either side of the last filled one, less those that spread over the cell. Without spin or spin–orbit coupling each holds two electrons. HSE06's solid reservoirs have r²SCAN+rVV10's cells, which are scaled to its own minimum unless they hold layers, chains or molecules. In a limit that is rich in one of the host's elements, the monolayer sets the other's, and no further compound is considered. A method in which the monolayer is unstable against its elements has no such limits. Heights count from the bent sheet, and nearest atoms are in Å from the defect's middle, with z along the normal. Moments are Hirshfeld's. A small v is a vacancy.", "notes": ["The functionals differ over magnetic metals, and HSE06 suits them least, so formation energies from metallic Fe are less sure, though the levels don't rest on that. In HSE06, r²SCAN+rVV10 and rev-vdW-DF2 that metal has 2.9, 2.6 and 2.1 μB, and a cohesion of 3.3, 4.9 and 5.0 eV an atom.", "Fe_i(-1) has another spin within 0.05 eV in HSE06, so its spin is undecided.", "Fe_i(-2) has another spin within 0.05 eV in HSE06, so its spin is undecided.", "Fe_i(-2) has opposed moments in HSE06, which favours them, so it may be a broken-symmetry stand-in for the true spin state. Its largest moment is 3.1 μB there, and 2.7 in r²SCAN+rVV10."], "host_values": {"lattice_constants_Å": {"HSE06": [3.512], "r²SCAN+rVV10": [3.54], "rev-vdW-DF2": [3.538]}, "bonds_in_HSE06_Å": {"Mo–Te": [2.7]}, "band_gap_eV": {"HSE06": 1.57, "screened hybrid": 1.9, "r²SCAN+rVV10": 1.17, "rev-vdW-DF2": 1.11, "r²SCAN+rVV10 with spin–orbit coupling": 1.04, "G₀W₀ from r²SCAN, on HSE06's structure": 1.67}, "valence_band_from_the_vacuum_eV": {"HSE06": -5.22, "screened hybrid": -5.4, "r²SCAN+rVV10": -5.08, "rev-vdW-DF2": -5.08, "r²SCAN+rVV10 with spin–orbit coupling": -4.95}, "static_screening_length_in_r²SCAN+rVV10_Å": 67.6, "carriers_trapped_by_the_perfect_sheet": {"about": "In the same cells and methods, the sheet with no defect was searched for a pair of holes or of electrons that traps itself, from joined atoms and broken bonds, and in HSE06 for a single carrier, from a few distortions. A positive depth means that they are lower trapped than in the band, and a negative one that the state is metastable. No barrier to trapping was calculated, and none of this was checked against a measurement.", "states": [{"carriers": "an electron", "structure_in_HSE06": "No bond is made or broken. The largest moment is 0.78 μB, on Mo.", "transition": "(0/-1)", "below_the_conduction_band_eV": {"HSE06": -0.06, "screened hybrid": 0.02}}, {"carriers": "two electrons", "structure_in_HSE06": "No bond is made or broken. The largest moment is 0.80 μB, on Mo.", "transition": "(0/-2)", "below_the_conduction_band_eV": {"HSE06": -0.33, "screened hybrid": -0.24}}]}, "formation_energy_eV_per_formula_unit": {"HSE06": -1.0, "r²SCAN+rVV10": -0.66, "rev-vdW-DF2": -0.53}}, "formation_energy_when_neutral_eV": {"from bcc Fe": {"HSE06": 1.42, "r²SCAN+rVV10": 1.4, "rev-vdW-DF2": 1.29}}, "energy_released_as_the_free_neutral_atom_joins_the_sheet_eV": {"HSE06": 1.92, "r²SCAN+rVV10": 3.49, "rev-vdW-DF2": 3.74}, "charge_with_the_Fermi_level_at_mid_gap": {"HSE06": "0", "screened hybrid": "0", "r²SCAN+rVV10": "0", "rev-vdW-DF2": "0"}, "charges_stable_within_the_gap": {"HSE06": [1, 0, -1], "screened hybrid": [1, 0, -1]}, "charge_transition_levels": [{"transition": "(+2/+1)", "from_the_vacuum_eV": {"HSE06": -5.6, "screened hybrid": -5.58, "r²SCAN+rVV10": -5.63, "rev-vdW-DF2": -5.62, "r²SCAN+rVV10 with spin–orbit coupling": -5.59}, "above_the_valence_band_eV": {"HSE06": -0.39, "screened hybrid": -0.18, "r²SCAN+rVV10": -0.55, "rev-vdW-DF2": -0.54, "r²SCAN+rVV10 with spin–orbit coupling": -0.64}, "below_the_conduction_band_eV": {"HSE06": 1.95, "screened hybrid": 2.09, "r²SCAN+rVV10": 1.73, "rev-vdW-DF2": 1.65, "r²SCAN+rVV10 with spin–orbit coupling": 1.68}}, {"transition": "(+1/0)", "from_the_vacuum_eV": {"HSE06": -4.72, "screened hybrid": -4.64, "r²SCAN+rVV10": -4.7, "rev-vdW-DF2": -4.71, "r²SCAN+rVV10 with spin–orbit coupling": -4.68}, "above_the_valence_band_eV": {"HSE06": 0.5, "screened hybrid": 0.75, "r²SCAN+rVV10": 0.38, "rev-vdW-DF2": 0.37, "r²SCAN+rVV10 with spin–orbit coupling": 0.27}, "below_the_conduction_band_eV": {"HSE06": 1.07, "screened hybrid": 1.15, "r²SCAN+rVV10": 0.8, "rev-vdW-DF2": 0.74, "r²SCAN+rVV10 with spin–orbit coupling": 0.77}}, {"transition": "(0/-1)", "from_the_vacuum_eV": {"HSE06": -3.86, "screened hybrid": -3.78, "r²SCAN+rVV10": -3.85, "rev-vdW-DF2": -3.84, "r²SCAN+rVV10 with spin–orbit coupling": -3.83}, "above_the_valence_band_eV": {"HSE06": 1.36, "screened hybrid": 1.62, "r²SCAN+rVV10": 1.23, "rev-vdW-DF2": 1.24, "r²SCAN+rVV10 with spin–orbit coupling": 1.11}, "below_the_conduction_band_eV": {"HSE06": 0.21, "screened hybrid": 0.29, "r²SCAN+rVV10": -0.05, "rev-vdW-DF2": -0.14, "r²SCAN+rVV10 with spin–orbit coupling": -0.08}}, {"transition": "(-1/-2)", "caution": "Some of these results are doubtful; see the notes after them.", "from_the_vacuum_eV": {"HSE06": -3.33, "screened hybrid": -3.06, "r²SCAN+rVV10": -3.1, "rev-vdW-DF2": -3.02, "r²SCAN+rVV10 with spin–orbit coupling": -3.11}, "above_the_valence_band_eV": {"HSE06": 1.88, "screened hybrid": 2.34, "r²SCAN+rVV10": 1.97, "rev-vdW-DF2": 2.06, "r²SCAN+rVV10 with spin–orbit coupling": 1.84}, "below_the_conduction_band_eV": {"HSE06": -0.31, "screened hybrid": -0.44, "r²SCAN+rVV10": -0.8, "rev-vdW-DF2": -0.95, "r²SCAN+rVV10 with spin–orbit coupling": -0.8}, "notes_on_the_results": {"caution": ["In HSE06 and the screened hybrid the perfect sheet's own level for trapped electrons is deeper than this one or within 0.2 eV of it, so in this step the defect holds them little better, if at all. At the charge -2 the carrier is lower when spread over the cell in r²SCAN+rVV10, where a higher state that holds it is counted."]}}], "agreement_of_the_methods": "HSE06, r²SCAN+rVV10 and rev-vdW-DF2 agree on the sign of the formation energy from the elements, and span 0.13 eV, or 9% of the largest. HSE06, screened hybrid, r²SCAN+rVV10 and rev-vdW-DF2 agree on its charge at mid-gap. From the vacuum, the 4 functionals' (+2/+1) levels span 0.05 eV, or 3% of HSE06's gap. From the vacuum, the 4 functionals' (+1/0) levels span 0.08 eV, or 5% of HSE06's gap. From the vacuum, the 4 functionals' (0/-1) levels span 0.08 eV, or 5% of HSE06's gap. From the vacuum, the 4 functionals' (-1/-2) levels span 0.31 eV, or 20% of HSE06's gap.", "states": [{"charge": 2, "method": "HSE06", "net_spin_μB": 2, "structure": "One Fe lies in the sheet's middle plane, in a hollow, with 3 Mo at 2.40 Å and 6 Te at 2.69 Å.", "largest_moments_μB": ["Fe 2.63", "Mo -0.22", "Mo -0.22", "Mo -0.22"], "Bader_charges_e": ["Fe +0.26"], "one_electron_levels_in_the_gap_eV": {"HSE06": ["0.55: up, empty, 61% on Mo, 34% on Te, 6% on Fe", "1.14 (×2): up, empty, 69% on Mo, 24% on Te, 7% on Fe", "0.84: down, empty, 46% on Mo, 29% on Fe, 25% on Te", "1.43 (×2): down, empty, 75% on Mo, 19% on Te, 6% on Fe", "1.55 (×2): down, empty, 47% on Mo, 27% on Te, 26% on Fe"], "r²SCAN+rVV10 with spin–orbit coupling": ["0.13: empty", "0.33: empty", "0.69: empty", "0.72: empty", "0.80 (×2): empty", "0.93: empty"]}, "charge_correction_eV": 2.59, "nearest_atoms": ["Fe 0.00 0.00 0.00", "Mo 2.08 -1.20 0.00", "Mo -2.08 -1.20 0.00", "Mo 0.00 2.40 0.00", "Te 0.00 -2.06 -1.73", "Te 1.78 1.03 1.73", "Te 1.78 1.03 -1.73", "Te 0.00 -2.06 1.73", "Te -1.78 1.03 1.73", "Te -1.78 1.03 -1.73", "Mo 0.00 -4.13 0.00", "Mo 3.58 2.06 0.00", "Mo -3.58 2.07 0.00"]}, {"charge": 1, "method": "HSE06", "net_spin_μB": 3, "structure": "One Fe lies in the sheet's middle plane, in a hollow, with 3 Mo at 2.37 Å and 6 Te at 2.70 Å.", "largest_moments_μB": ["Fe 2.60", "Mo 0.06", "Mo 0.06", "Mo 0.06"], "Bader_charges_e": ["Fe +0.25"], "one_electron_levels_in_the_gap_eV": {"HSE06": ["0.17: up, filled, 63% on Mo, 31% on Te, 6% on Fe", "1.17 (×2): up, empty, 68% on Mo, 23% on Te, 9% on Fe", "1.08: down, empty, 48% on Mo, 27% on Fe, 25% on Te"], "r²SCAN+rVV10 with spin–orbit coupling": ["0.08: filled", "0.54: empty", "0.77 (×2): empty", "0.99 (×2): empty"]}, "charge_correction_eV": 0.66, "nearest_atoms": ["Fe 0.00 0.00 -0.01", "Mo 2.05 -1.18 -0.01", "Mo 0.00 2.37 0.00", "Mo -2.05 -1.18 -0.01", "Te 1.79 1.03 -1.75", "Te 0.00 -2.06 -1.74", "Te -1.79 1.03 -1.74", "Te 1.79 1.03 1.73", "Te 0.00 -2.06 1.73", "Te -1.79 1.03 1.73", "Mo 3.57 2.06 -0.01", "Mo 0.00 -4.13 -0.01", "Mo -3.57 2.06 0.00"], "next_states_found": [{"higher_by_eV": {"HSE06": 0.1}, "net_spin_μB": 1, "structure": "One Fe lies in the sheet's middle plane, in a hollow, with 3 Mo at 2.40 Å and 6 Te at 2.69 Å. Its moments are opposed (a broken-symmetry state), so this isn't a true gap between multiplets."}]}, {"charge": 0, "method": "HSE06", "net_spin_μB": 2, "structure": "One Fe lies in the sheet's middle plane, in a hollow, with 3 Mo at 2.38 Å and 6 Te at 2.69 Å.", "largest_moments_μB": ["Fe 2.33", "Mo -0.15", "Mo -0.15", "Mo -0.15"], "Bader_charges_e": ["Fe +0.20"], "one_electron_levels_in_the_gap_eV": {"HSE06": ["0.46: up, filled, 60% on Mo, 31% on Te, 9% on Fe", "1.37 (×2): up, empty, 72% on Mo, 21% on Te, 7% on Fe", "0.46: down, filled, 53% on Mo, 27% on Te, 21% on Fe"], "r²SCAN+rVV10 with spin–orbit coupling": ["0.32: filled", "0.50: filled", "0.93 (×2): empty"]}, "nearest_atoms": ["Fe 0.00 0.00 -0.01", "Mo 2.06 -1.19 -0.01", "Mo 0.00 2.38 -0.01", "Mo -2.06 -1.19 -0.01", "Te 1.79 1.03 -1.73", "Te 0.00 -2.07 -1.73", "Te -1.79 1.03 -1.73", "Te 1.79 1.03 1.72", "Te 0.00 -2.06 1.71", "Te -1.79 1.03 1.71", "Mo -3.58 2.07 0.00", "Mo 3.58 2.07 0.00", "Mo 0.00 -4.13 0.00"], "next_states_found": [{"higher_by_eV": {"HSE06": 0.14}, "net_spin_μB": 4, "structure": "One Fe lies in the sheet's middle plane, in a hollow, with 3 Mo at 2.41 Å and 6 Te at 2.68 (×5) and 2.70 Å."}]}, {"charge": -1, "method": "HSE06", "net_spin_μB": 3, "structure": "One Fe lies in the sheet's middle plane, in a hollow, with 3 Mo at 2.41 Å and 6 Te at 2.66 (×2) and 2.68 (×4) Å.", "largest_moments_μB": ["Fe 2.48", "Mo 0.43", "Mo 0.41", "Mo -0.10", "Mo -0.08", "Mo -0.07", "Mo -0.06"], "Bader_charges_e": ["Fe +0.24"], "one_electron_levels_in_the_gap_eV": {"HSE06": ["0.44: up, filled, 63% on Mo, 30% on Te, 6% on Fe", "0.82: up, filled, 72% on Mo, 21% on Te, 7% on Fe", "1.37: up, empty, 72% on Mo, 22% on Te, 6% on Fe", "0.61: down, filled, 52% on Mo, 27% on Te, 21% on Fe"], "r²SCAN+rVV10 with spin–orbit coupling": ["0.35: filled", "0.64: filled", "0.79: filled", "0.94: empty"]}, "charge_correction_eV": 0.62, "nearest_atoms": ["Fe 0.00 0.00 0.00", "Mo -2.11 -1.16 0.00", "Mo 2.11 -1.16 0.00", "Mo 0.00 2.42 0.00", "Te 0.00 -2.04 1.70", "Te 0.00 -2.04 -1.70", "Te 1.77 1.06 1.72", "Te -1.77 1.06 1.71", "Te 1.77 1.06 -1.71", "Te -1.77 1.06 -1.71", "Mo 3.56 2.08 0.00", "Mo -3.57 2.08 0.00", "Mo 0.00 -4.15 0.00"], "next_states_found": [{"higher_by_eV": {"HSE06": 0.01}, "net_spin_μB": 5, "structure": "One Fe lies in the sheet's middle plane, in a hollow, with 3 Mo at 2.43 Å and 6 Te at 2.67 Å."}, {"higher_by_eV": {"HSE06": 0.09}, "net_spin_μB": 1, "structure": "One Fe lies in the sheet's middle plane, in a hollow, with 3 Mo at 2.40 Å and 6 Te at 2.68 (×3), 2.70 (×2) and 2.71 Å. Its moments are opposed (a broken-symmetry state), so this isn't a true gap between multiplets."}]}, {"charge": -2, "method": "HSE06", "net_spin_μB": 4, "structure": "One Mo lies in the sheet's middle plane, in a hollow, with 2 Mo at 2.61 and 2.63 Å, 6 Te at 2.68 (×2), 2.71 (×2) and 2.81 (×2) Å and 1 Fe at 2.75 Å. One Fe lies in the sheet's middle plane, in a hollow, with 3 Mo at 2.60, 2.63 and 2.75 Å and 6 Te at 2.63 (×2), 2.69 (×2) and 3.02 (×2) Å. A site of Mo is empty, and around it Te–Te is 3.46, 3.56, 3.60, 3.66 (×2), 3.84 (×2) and 3.89 (×2) Å, against 3.51 and 3.57 Å in the perfect sheet.", "largest_moments_μB": ["Fe 3.15", "Mo 0.74", "Mo 0.71", "Mo -0.68", "Mo 0.20", "Mo -0.15", "Mo 0.13"], "Bader_charges_e": ["Mo +0.58", "Fe +0.50"], "one_electron_levels_in_the_gap_eV": {"HSE06": ["0.26: up, filled, 70% on Mo, 29% on Te", "0.32: up, filled, 69% on Te, 23% on Mo, 8% on Fe", "0.38: up, filled, 64% on Mo, 30% on Te, 6% on Fe", "0.68: up, filled, 74% on Mo, 24% on Te", "1.48: up, empty, 71% on Mo, 26% on Te", "0.27: down, filled, 69% on Mo, 29% on Te", "0.36: down, filled, 57% on Mo, 29% on Te, 15% on Fe", "1.47: down, empty, 53% on Mo, 28% on Te, 19% on Fe"], "r²SCAN+rVV10 with spin–orbit coupling": ["0.17: filled", "0.26: filled", "0.33 (×2): filled", "0.40: filled", "0.65: filled", "0.98: empty"]}, "charge_correction_eV": 2.56, "nearest_atoms": ["Mo -1.40 0.32 0.00", "Fe 1.35 0.22 0.00", "Mo 3.77 -0.73 0.00", "Mo -1.68 2.92 0.00", "Mo -3.77 -0.80 0.00", "Te 1.87 -1.64 1.78", "Te 1.87 -1.64 -1.78", "Mo 1.83 2.81 0.00", "Te -1.79 -1.68 1.73", "Te -1.79 -1.68 -1.73", "Te 0.05 1.74 1.80", "Te 0.05 1.74 -1.80", "Te -3.36 1.40 1.70", "Te -3.35 1.40 -1.70", "Te 3.53 1.44 1.70", "Te 3.53 1.44 -1.70", "Mo 1.89 -3.72 0.00", "Mo -1.82 -3.78 0.00"], "next_states_found": [{"higher_by_eV": {"HSE06": 0.0}, "net_spin_μB": 4, "structure": "One Fe lies in the sheet's middle plane, in a hollow, with 3 Mo at 2.44 Å and 6 Te at 2.67 Å."}, {"higher_by_eV": {"HSE06": 0.02}, "net_spin_μB": 2, "structure": "One Mo lies in the sheet's middle plane, in a hollow, with 2 Mo at 2.62 and 2.64 Å, 6 Te at 2.68 (×2), 2.71 (×2) and 2.82 (×2) Å and 1 Fe at 2.74 Å. One Fe lies in the sheet's middle plane, in a hollow, with 3 Mo at 2.60, 2.63 and 2.74 Å and 6 Te at 2.63 (×2), 2.69 (×2) and 3.04 (×2) Å. A site of Mo is empty, and around it Te–Te is 3.48, 3.57, 3.61, 3.68 (×2), 3.83 (×2) and 3.89 (×2) Å, against 3.51 and 3.57 Å in the perfect sheet. Its moments are opposed (a broken-symmetry state), so this isn't a true gap between multiplets."}]}], "lowest_neutral_shapes_of_the_search": [{"method": "r²SCAN+rVV10, roughly, in the small cell", "above_the_lowest_eV": 0.0, "net_spin_μB": 2, "structure": "One Fe lies in the sheet's middle plane, in a hollow, with 3 Mo at 2.38 Å and 6 Te at 2.68 (×4) and 2.70 (×2) Å."}, {"method": "r²SCAN+rVV10, roughly, in the small cell", "above_the_lowest_eV": 0.72, "net_spin_μB": 2, "structure": "One Mo lies in the sheet's middle plane, in a hollow, with 2 Mo at 2.61 and 2.64 Å, 6 Te at 2.70 (×2), 2.72 (×2) and 2.86 (×2) Å and 1 Fe at 2.73 Å. One Fe lies in the sheet's middle plane, in a hollow, with 6 Te at 2.53 (×2), 2.63 (×2) and 2.96 (×2) Å and 3 Mo at 2.57, 2.65 and 2.73 Å. A site of Mo is empty, and around it Te–Te is 3.29, 3.54, 3.61 (×2), 3.68 (×3) and 3.88 (×2) Å, against 3.54 and 3.59 Å in the perfect sheet."}, {"method": "r²SCAN+rVV10, roughly, in the small cell", "above_the_lowest_eV": 1.06, "net_spin_μB": 6, "structure": "One Mo lies in the sheet's middle plane, in a hollow, with 2 Mo at 2.60 and 2.62 Å, 6 Te at 2.69 (×2), 2.72 (×2) and 2.84 (×2) Å and 1 Fe at 2.83 Å. One Fe lies in the sheet's middle plane, in a hollow, with 3 Mo at 2.57, 2.66 and 2.83 Å and 6 Te at 2.59 (×2), 2.68 (×2) and 2.99 (×2) Å. A site of Mo is empty, and around it Te–Te is 3.58 (×2), 3.64, 3.75 (×4) and 3.83 (×2) Å, against 3.54 and 3.59 Å in the perfect sheet."}, {"method": "r²SCAN+rVV10, roughly, in the small cell", "above_the_lowest_eV": 1.27, "net_spin_μB": 4, "structure": "One Mo lies 0.08 Å from the sheet's middle plane, in a hollow, with 1 Fe at 2.48 Å, 2 Mo at 2.58 Å and 6 Te at 2.69 (×2), 2.70 (×2) and 2.81 (×2) Å. One Fe lies 0.22 Å along the normal and 0.68 Å sideways from a site of Mo, with 3 Mo at 2.48, 3.06 and 3.08 Å and 4 Te at 2.49, 2.51, 2.87 and 2.90 Å. From it, that site's other neighbours are 2 Te at 3.30 and 3.33 Å. Of the host's atoms, these have drawn together: Mo–Mo from 3.54 to 3.18 Å (×2)."}], "run_times": ["r²SCAN+rVV10 single point in our DFT code (36 atoms): 14 s on 4 vCPUs (AMD EPYC).", "r²SCAN+rVV10 rough relaxations of the search, up to eight in turn, in our DFT code, 19 runs (37 atoms): 72 to 5,096 s each on 4 vCPUs (AMD EPYC, Intel Xeon).", "relaxations with a learned potential, and not DFT (37 atoms): 8 s on one shared H100.", "relaxations with the learned potential PET-MAD, and not DFT (37 atoms): 142 s on 16 vCPUs (AMD EPYC).", "r²SCAN+rVV10 single point in our DFT code, 7 runs (108 to 109 atoms): 46 to 263 s each on 16 vCPUs (AMD EPYC, Intel Xeon).", "r²SCAN+rVV10 relaxation in our DFT code, 12 runs (109 atoms): 155 to 540 s each on 16 vCPUs (AMD EPYC, Intel Xeon).", "HSE06 single point in our DFT code (108 atoms): 14 s on one H100.", "HSE06 relaxation in our DFT code, 10 runs (109 atoms): 18 to 92 s each on one H200.", "HSE06 relaxation in our DFT code, 6 runs (109 atoms): 28 to 59 s each on one H100.", "HSE06 search for a lower electronic state in our DFT code, 4 runs (109 atoms): 53 to 66 s each on one H200.", "r²SCAN+rVV10 search for a lower electronic state in our DFT code, 5 runs (109 atoms): 434 to 2,098 s each on 16 vCPUs (AMD EPYC, Intel Xeon).", "screened hybrid single point in our DFT code (108 atoms): 43 s on one H200.", "screened hybrid single point with a search for a lower electronic state in our DFT code, 4 runs (109 atoms): 150 to 186 s each on one H200.", "rev-vdW-DF2 single point in our DFT code (108 atoms): 26 s on 16 vCPUs (AMD EPYC).", "rev-vdW-DF2 relaxation with a search for a lower electronic state in our DFT code, 5 runs (109 atoms): 185 to 580 s each on 16 vCPUs (AMD EPYC, Intel Xeon).", "r²SCAN+rVV10 spin–orbit single point in our DFT code (108 atoms): 17 s on one H100.", "r²SCAN+rVV10 spin–orbit single point with a search for a lower electronic state in our DFT code, 4 runs (109 atoms): 48 to 166 s each on one H200.", "HSE06 search for a lower electronic state in our DFT code, 2 runs (109 atoms): 148 to 190 s each on one H100.", "screened hybrid single point with a search for a lower electronic state in our DFT code (109 atoms): 19,269 s on 32 vCPUs (Intel Xeon).", "r²SCAN+rVV10 spin–orbit single point with a search for a lower electronic state in our DFT code, in which at least one calculation stopped for want of memory (109 atoms): 418 s on 32 vCPUs (AMD EPYC 9755).", "r²SCAN+rVV10 spin–orbit single point with a search for a lower electronic state in our DFT code (109 atoms): 1,710 s on 60 vCPUs (AMD EPYC)."]}